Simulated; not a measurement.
{"formula": "Ce5AgSn3", "space_group": "P6_3/mcm", "property": "orbital make-up of the electronic states", "method": {"name": "r²SCAN, with Löwdin's projections of the states", "program": "our DFT code", "known_error": "In our tests on 61 crystals, our DFT code and VASP agreed within 0.05 eV on a centre and 1 point on a share nine times in ten, but another choice of orbitals often changes a share by 10 to 60% of itself, and typically moves a centre by 0.1 eV, or by 0.3 for an early metal's d and 0.7 for a metal's p."}, "notes": ["Our DFT code projects the states on free atoms' orbitals, made orthogonal by Löwdin's method, and our own script averages over energy, so counts and shares are approximate.", "A shell's centre is the mean energy of the middle 80% of its filled states, over all its element's atoms, and its marks are the means around their 10% and 90% points. Its count includes its share of the bonds, so a formally empty shell has one too.", "Energies are from the Fermi level, and states are counted down to −12 eV, or −17 for Ce 5d, Sn 5s and Sn 5p. A shell may have gaps between its marks, so its centre is a mean and needn't be a level. Weight in a distant band can pull a mark far out, and the centre too.", "Densities of states are of both spins, and are converged to about 5%, except beside narrow peaks and in dips. Those at the Fermi level are averaged over about 0.1 eV, so beside a steep edge they take in its tail.", "The rest of the states lies in shells that aren't named, such as most elements' outer s, or in no orbital, as between the atoms. Most metals' empty p shells aren't projected on, so their neighbours' counts and shares take in part of that weight.", "The d shell of Ce is wide enough to take in part of the neighbours' states, so its weight in the filled states and at the Fermi level can be too high.", "These states are calculated without spin–orbit coupling, which would split Ce 4f and Sn 5p.", "The remaining notes are on the crystal's structure and ground state.", "r²SCAN leaves the 4f electron of trivalent Ce at the Fermi level, which can make an insulator a metal. A partly filled 4f shell has several states in r²SCAN, and a calculation can end in one that is up to 0.1 eV per atom above the lowest.", "r²SCAN can give a metal moments that are too large, or that the real one lacks, and can choose the wrong order."], "structure": {"cell": {"a": 9.652, "c": 6.619}, "sites": [["Ce", "4d", "1/3", "2/3", 0], ["Ce", "6g", 0.2831, 0, 0.25], ["Ag", "2b", 0, 0, 0], ["Sn", "6g", 0.6283, 0, 0.25]], "relaxed_in": "r²SCAN", "starting_structure": "a calculated one from the Materials Project"}, "values": {"filled_shells": {"Ce 5d": {"electrons_per_atom": 2.1, "centre_eV": -1.63, "lower_mark_eV": -5.4, "upper_mark_eV": -0.4}, "Ce 4f": {"electrons_per_atom": 1.1, "centre_eV": -0.45, "lower_mark_eV": -1.2, "upper_mark_eV": -0.1}, "Ag 4d": {"electrons_per_atom": 9.8, "centre_eV": -4.89, "lower_mark_eV": -5.2, "upper_mark_eV": -4.6}, "Sn 5s": {"electrons_per_atom": 1.4, "centre_eV": -6.92, "lower_mark_eV": -7.4, "upper_mark_eV": -5.7}, "Sn 5p": {"electrons_per_atom": 2.9, "centre_eV": -1.53, "lower_mark_eV": -2.8, "upper_mark_eV": -0.6}}, "states_at_the_fermi_level_per_eV_per_atom": 0.71, "mean_states_per_eV_per_atom_in_ranges_from_the_fermi_level": {"−1.5 to 0 eV": 1.25, "−0.3 to 0 eV": 0.93, "0 to 0.3 eV": 1.61, "0 to 1.5 eV": 3.72}, "shares_at_the_fermi_level_percent": {"Ce 4f": 64, "Ce 5d": 27, "Sn 5p": 6, "the rest": 3}, "states_at_the_fermi_level_per_eV_per_atom_of_its_element": {"Ce 5d": 0.34, "Ce 4f": 0.81, "Ag 4d": 0.014, "Sn 5s": 0.003, "Sn 5p": 0.14}}, "ground_state": {"method": "r²SCAN", "program": "our DFT code", "energy_above_hull_meV_per_atom": 14, "magnetic_order": "ferromagnetic"}, "notes_on_the_results": {"notes": ["Within 1.5 eV of the Fermi level the density of states, per eV and atom and averaged over about 0.1 eV, is highest (7.69) at +1.40 eV. Within 1.5 eV of the Fermi level it is lowest (0.71) at the Fermi level."]}, "run_times": {"this_property": ["Our DFT code, r²SCAN single point with density of states (18 atoms, 150 k-points, 640-point k-mesh for the density of states, spin-polarised): 93 s on 16 vCPUs (AMD EPYC)."]}}